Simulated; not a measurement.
{"material": "amorphous Si₆₀K₂₁Ca₁₉ oxide", "family": "silicate glasses and oxynitrides", "design": {"base": "Si", "second": "K", "second_percent": 21, "third": "Ca", "third_percent": 19, "fourth": null, "fourth_percent": 0, "nitrogen": 0}, "nominal_atomic_percent": {"Ca": 7.62, "K": 8.42, "O": 59.92, "Si": 24.05}, "method": "One cell of this glass, which learned potentials quenched from the melt and DFT then relaxed. One cell's values scatter about the glass's. Springs kept the hot anions from pairing. So fast a quench leaves more disorder than a real glass has, and the composition may really crystallise or unmix. VASP then calculated the cells in r²SCAN+rVV10 at one k-point, without spin. A cell counts as relaxed if no force is over 0.15 eV/Å. A learned potential proposes how the ions follow a strain or a field, and directions in which it slides are pinned. That can leave one cell's modulus a fifth too high. The moduli are Voigt's averages, an upper bound. Neighbours are counted within 1.32 times the cation's usual distance to its three nearest anions, and their means are over the cations. The mean bond length averages each kind of bond's median. The formation energy is from the elements' crystals and molecules, whose runs had their own cutoff and k-meshes, with no correction. The electrons' responses are plain r²SCAN's. The spectrum is of independent electrons on a finer mesh, with the empty bands raised by HSE06's shift. Tauc's line is fitted where α is 30,000 to 200,000 per cm, and no gap is given where it ends well below the cells' lowest transitions. The index is at 633 nm, from ε∞ in a finite field, with that spectrum's dispersion.", "check_against_measurements": {"summary": "Against measurements on dense films and bulk glasses of oxides and oxynitrides, this method's mean error, and its root-mean-square error in a change, were: density 1% low and 5% (45 cases); Young's modulus 18% low and 21% (29 cases); index 1% high and 3% (34 cases); dielectric constant κ 3% low and 37% (76 cases); Tauc gap 13% low and 23% (31 cases, and 1 with no value). Over amorphous materials of all sorts, they were 1% high and 2% for 50 bond lengths, and 1% high and 13% for 53 coordination numbers. No formation energy or thermal conductivity was compared.", "properties": {"density": {"bar": "met", "least_change_taken_as_resolved": "12%"}, "Young's modulus": {"bar": "missed, with an error in a change of 21% (23% among films), against a bar of 11% and 64% for predicting no change", "least_change_taken_as_resolved": "26%"}, "refractive index": {"bar": "missed, with an error in a change of 4.1% among films, against a bar of 3.5% and 19% for predicting no change", "least_change_taken_as_resolved": "7%"}, "dielectric constant κ": {"bar": "missed, with an error in a change of 37% (45% among films), against a bar of 15% and 90% for predicting no change", "least_change_taken_as_resolved": "57%"}, "Tauc gap": {"bar": "missed, with an error in a change of 23%, against a bar of 9% and 39% for predicting no change", "least_change_taken_as_resolved": "26%"}, "mean bond length": {"bar": "missed, with an error in a change of 2.7% among films, against a bar of 2% and 22% for predicting no change", "least_change_taken_as_resolved": "4%"}, "mean coordination number": {"bar": "missed, with an error in a change of 13% (15% among films), against a bar of 10% and 69% for predicting no change", "least_change_taken_as_resolved": "17%"}}}, "atoms_in_the_cell": {"Ca": 8, "K": 8, "O": 60, "Si": 24}, "density_g_per_cm3": 2.383, "youngs_modulus_gpa": 50.547, "mean_coordination": 5.025, "mean_bond_length_angstrom": 2.17, "formation_energy_ev_per_atom": -2.964, "bulk_modulus_gpa": 26.961, "shear_modulus_gpa": 21.282, "failures": [], "structure_from_the_learned_potential": {"cubic_cell_side_angstrom": 11.719, "positions_angstrom": {"Ca": [[9.604, 8.76, 8.425], [8.217, 8.548, 11.657], [6.854, 6.661, 8.212], [9.69, 5.138, 6.063], [4.623, 4.514, 2.622], [0.698, 5.551, 3.801], [7.535, 3.092, 8.053], [0.623, 9.813, 7.762]], "K": [[2.196, 1.669, 8.71], [11.544, 9.396, 3.06], [7.926, 8.923, 5.217], [11.67, 7.077, 11.028], [5.507, 10.742, 2.528], [5.492, 6.435, 11.32], [5.663, 2.859, 11.138], [3.989, 7.121, 5.433]], "O": [[3.038, 8.665, 1.221], [2.647, 6.367, 10.422], [9.675, 7.391, 6.453], [0.292, 6.261, 6.137], [10.293, 9.073, 0.457], [6.637, 11.306, 8.175], [7.238, 8.789, 7.75], [1.938, 2.034, 5.448], [2.213, 7.378, 3.508], [0.109, 8.964, 5.754], [8.144, 9.934, 9.938], [2.783, 11.17, 1.811], [9.029, 4.426, 2.161], [10.687, 11.672, 11.707], [10.989, 2.575, 0.673], [0.981, 10.01, 0.268], [5.512, 5.069, 4.624], [10.036, 10.714, 7.175], [4.943, 0.709, 6.479], [4.396, 2.207, 4.344], [1.723, 11.458, 4.231], [2.099, 6.214, 1.232], [5.813, 8.48, 3.834], [7.31, 5.094, 6.752], [6.48, 4.231, 1.394], [8.842, 1.352, 6.12], [8.557, 7.061, 9.754], [10.791, 7.106, 4.053], [1.198, 1.559, 11.482], [9.129, 11.305, 4.576], [4.066, 11.319, 8.733], [8.241, 5.951, 0.265], [3.484, 10.478, 11.107], [11.353, 0.702, 5.526], [6.332, 2.914, 5.983], [0.327, 5.002, 8.431], [3.075, 8.752, 9.155], [10.079, 4.951, 10.283], [7.41, 4.667, 9.758], [6.359, 8.524, 1.198], [2.434, 1.863, 2.821], [11.53, 2.892, 9.732], [5.561, 1.905, 8.767], [2.346, 6.596, 7.782], [2.646, 4.202, 3.932], [0.029, 7.633, 8.452], [10.665, 4.001, 4.22], [8.866, 2.038, 3.442], [8.103, 4.227, 4.552], [6.691, 0.849, 4.444], [3.803, 4.432, 0.267], [5.572, 9.453, 9.766], [4.76, 6.679, 8.825], [1.168, 4.375, 11.419], [9.726, 3.782, 7.902], [0.34, 0.464, 2.133], [4.542, 6.801, 2.185], [7.185, 6.455, 2.584], [1.694, 11.588, 6.971], [11.263, 9.9, 9.77]], "Si": [[6.715, 4.452, 5.403], [1.837, 0.376, 2.754], [6.032, 7.654, 2.508], [2.524, 5.277, 11.666], [0.716, 6.42, 7.718], [2.53, 10.064, 0.623], [11.024, 7.613, 5.555], [0.383, 2.992, 11.243], [6.951, 9.869, 8.898], [7.699, 5.207, 1.649], [8.324, 1.025, 4.575], [4.054, 9.972, 9.667], [10.778, 4.163, 9.011], [5.548, 1.657, 5.334], [3.26, 7.075, 9.046], [2.792, 2.66, 4.217], [9.278, 3.639, 3.55], [8.56, 5.582, 10.404], [1.25, 0.529, 5.624], [2.957, 7.316, 2.135], [11.144, 10.123, 11.324], [5.31, 0.5, 8.081], [9.955, 0.045, 6.027], [11.602, 1.037, 0.698]]}}, "structure_relaxed_by_dft": {"cubic_cell_side_angstrom": 11.647, "positions_angstrom": {"Ca": [[9.548, 8.726, 8.395], [8.133, 8.455, 11.617], [6.855, 6.671, 8.067], [9.648, 5.058, 6.022], [4.618, 4.438, 2.569], [0.698, 5.559, 3.773], [7.443, 3.046, 7.988], [0.625, 9.79, 7.759]], "K": [[2.328, 1.949, 8.484], [11.453, 9.348, 3.064], [7.895, 8.892, 5.171], [11.583, 6.991, 11.019], [5.349, 10.625, 2.579], [5.476, 6.365, 11.221], [5.686, 2.744, 11.074], [3.94, 7.026, 5.384]], "O": [[3.032, 8.621, 1.174], [2.662, 6.29, 10.343], [9.572, 7.31, 6.468], [0.281, 6.232, 6.096], [10.199, 8.963, 0.478], [6.618, 11.364, 8.259], [7.181, 8.831, 7.7], [1.954, 2.066, 5.465], [2.154, 7.401, 3.465], [0.043, 8.934, 5.76], [8.115, 9.876, 9.934], [2.738, 11.133, 1.806], [9.063, 4.448, 2.123], [10.522, 11.578, 0.039], [10.881, 2.553, 0.682], [0.927, 9.962, 0.309], [5.508, 5.038, 4.545], [9.949, 10.686, 7.158], [4.984, 0.605, 6.348], [4.362, 2.172, 4.26], [1.753, 11.413, 4.249], [2.085, 6.152, 1.218], [5.76, 8.376, 3.867], [7.299, 5.038, 6.675], [6.5, 4.132, 1.41], [8.768, 1.361, 6.018], [8.495, 7.005, 9.66], [10.659, 7.065, 4.05], [1.162, 1.475, 11.472], [9.12, 11.219, 4.507], [4.014, 11.225, 8.603], [8.177, 5.91, 0.235], [3.408, 10.458, 11.007], [11.294, 0.737, 5.503], [6.298, 2.869, 5.9], [0.325, 4.921, 8.355], [3.053, 8.677, 9.093], [10.017, 4.885, 10.207], [7.351, 4.599, 9.674], [6.286, 8.484, 1.222], [2.33, 1.911, 2.811], [11.474, 2.811, 9.671], [5.335, 1.982, 8.596], [2.351, 6.506, 7.715], [2.652, 4.237, 3.939], [0.047, 7.57, 8.433], [10.67, 3.965, 4.19], [8.912, 2.007, 3.328], [8.09, 4.147, 4.48], [6.68, 0.86, 4.287], [3.819, 4.366, 0.267], [5.535, 9.435, 9.742], [4.775, 6.644, 8.728], [1.186, 4.295, 11.343], [9.652, 3.687, 7.846], [0.27, 0.432, 2.187], [4.499, 6.736, 2.178], [7.154, 6.405, 2.557], [1.69, 11.566, 6.994], [11.173, 9.839, 9.729]], "Si": [[6.702, 4.4, 5.323], [1.789, 0.398, 2.763], [5.979, 7.582, 2.519], [2.533, 5.206, 11.591], [0.717, 6.358, 7.677], [2.485, 10.028, 0.614], [10.909, 7.568, 5.555], [0.382, 2.916, 11.19], [6.917, 9.876, 8.891], [7.686, 5.16, 1.632], [8.314, 1.013, 4.455], [4.009, 9.925, 9.591], [10.713, 4.074, 8.949], [5.537, 1.615, 5.223], [3.267, 7.01, 8.971], [2.766, 2.685, 4.2], [9.296, 3.609, 3.484], [8.498, 5.524, 10.308], [1.26, 0.558, 5.631], [2.928, 7.282, 2.105], [11.024, 10.044, 11.283], [5.237, 0.517, 7.988], [9.895, 0.063, 5.983], [11.464, 1.0, 0.744]]}}, "run_times": ["melt and quench on the learned potential PET-MAD-S 1.6 (with VASP's single points, to correct its pressure), 6 runs (97 to 101 atoms): 4,180 to 4,886 s each on 4 vCPUs (Intel Xeon).", "r²SCAN+rVV10 relaxation in VASP, 6 runs (97 to 101 atoms): 329 to 1,435 s each on 16 vCPUs (AMD EPYC, Intel Xeon).", "r²SCAN response to a field in VASP, 4 runs (97 to 101 atoms): 962 to 2,246 s each on 16 vCPUs (AMD EPYC, Intel Xeon).", "r²SCAN response to a field in VASP (again, by damped steps, as the Born charges had missed their sum rule), 2 runs (98 to 100 atoms): 1,290 to 2,530 s each on 16 vCPUs (AMD EPYC, Intel Xeon).", "r²SCAN+rVV10 force constants in VASP, 4 runs (97 to 101 atoms): 521 to 732 s each on 16 vCPUs (AMD EPYC, Intel Xeon).", "r²SCAN+rVV10 elastic constants in VASP, 6 runs (97 to 101 atoms): 994 to 1,641 s each on 16 vCPUs (AMD EPYC).", "HSE06 levels in VASP, 4 runs (97 to 101 atoms): 164 to 233 s each on 16 vCPUs (AMD EPYC, Intel Xeon).", "r²SCAN optical spectrum in VASP, 4 runs (97 to 101 atoms): 440 to 1,140 s each on 16 vCPUs (AMD EPYC, Intel Xeon)."]}